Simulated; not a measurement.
{"material": "amorphous Ta₆₄Mg₃₆ oxide", "family": "amorphous high-κ oxides", "design": {"base": "Ta", "second": "Mg", "second_percent": 36, "third": null, "third_percent": 0, "fourth": null, "fourth_percent": 0, "nitrogen": 0}, "nominal_atomic_percent": {"Mg": 12.16, "O": 66.22, "Ta": 21.62}, "method": "One cell of this glass, which learned potentials quenched from the melt and DFT then relaxed. One cell's values scatter about the glass's. Springs kept the hot anions from pairing. So fast a quench leaves more disorder than a real glass has, and the composition may really crystallise or unmix. VASP then calculated the cells in r²SCAN+rVV10 at one k-point, without spin. A learned potential proposes how the ions follow a strain or a field, and directions in which it slides are pinned. That can leave one cell's modulus a fifth too high. The moduli are Voigt's averages, an upper bound. Neighbours are counted within 1.32 times the cation's usual distance to its three nearest anions, and their means are over the cations. The mean bond length averages each kind of bond's median. The formation energy is from the elements' crystals and molecules, with no correction. The electrons' responses are plain r²SCAN's. The spectrum is of independent electrons on a finer mesh, with the empty bands raised by HSE06's shift. Tauc's line is fitted where α is 30,000 to 200,000 per cm, and no gap is given where it ends well below the cells' lowest transitions. The index is at 633 nm, from ε∞ in a finite field, with that spectrum's dispersion.", "check_against_measurements": {"summary": "Against measurements on dense films and bulk glasses of oxides and oxynitrides, this method's mean error, and its root-mean-square error in a change, were: density 1% low and 5% (45 cases); Young's modulus 18% low and 21% (29 cases); index 1% high and 3% (34 cases); dielectric constant κ 3% low and 37% (76 cases); Tauc gap 13% low and 23% (31 cases, and 1 with no value). Over amorphous materials of all sorts, they were 1% high and 2% for 50 bond lengths, and 1% high and 13% for 53 coordination numbers. No formation energy or thermal conductivity was compared.", "properties": {"density": {"bar": "met", "least_change_taken_as_resolved": "12%"}, "Young's modulus": {"bar": "missed, with an error in a change of 21% (23% among films), against a bar of 11% and 64% for predicting no change", "least_change_taken_as_resolved": "26%"}, "refractive index": {"bar": "missed, with an error in a change of 4.1% among films, against a bar of 3.5% and 19% for predicting no change", "least_change_taken_as_resolved": "7%"}, "dielectric constant κ": {"bar": "missed, with an error in a change of 37% (45% among films), against a bar of 15% and 90% for predicting no change", "least_change_taken_as_resolved": "57%"}, "Tauc gap": {"bar": "missed, with an error in a change of 23%, against a bar of 9% and 39% for predicting no change", "least_change_taken_as_resolved": "26%"}, "mean bond length": {"bar": "missed, with an error in a change of 2.7% among films, against a bar of 2% and 22% for predicting no change", "least_change_taken_as_resolved": "4%"}, "mean coordination number": {"bar": "missed, with an error in a change of 13% (15% among films), against a bar of 10% and 69% for predicting no change", "least_change_taken_as_resolved": "17%"}}}, "atoms_in_the_cell": {"Mg": 13, "O": 68, "Ta": 22}, "density_g_per_cm3": 6.301, "youngs_modulus_gpa": 98.986, "mean_coordination": 5.4, "mean_bond_length_angstrom": 1.976, "formation_energy_ev_per_atom": -3.023, "static_dielectric_constant": 15.527, "refractive_index": 1.945, "tauc_gap_ev": 4.897, "bulk_modulus_gpa": 84.781, "shear_modulus_gpa": 37.914, "electronic_dielectric_constant": 3.648, "hse06_gap_between_levels_at_gamma_ev": 4.732, "failures": [], "structure_from_the_learned_potential": {"cubic_cell_side_angstrom": 11.34, "positions_angstrom": {"Mg": [[10.342, 8.806, 6.321], [2.961, 9.805, 1.283], [0.413, 7.983, 2.698], [2.842, 7.044, 3.902], [9.458, 7.785, 9.179], [11.171, 10.913, 3.833], [6.336, 4.634, 7.108], [4.047, 3.189, 6.136], [6.091, 5.983, 4.025], [9.402, 5.58, 5.673], [2.786, 0.875, 7.098], [4.874, 0.755, 1.01], [4.617, 4.119, 1.279]], "O": [[9.603, 9.399, 7.978], [10.647, 9.661, 2.437], [6.05, 1.631, 2.297], [1.359, 3.325, 0.614], [1.136, 6.221, 3.226], [1.611, 8.419, 1.143], [1.791, 8.822, 3.981], [3.329, 7.854, 5.834], [0.256, 10.285, 5.639], [8.041, 2.968, 3.771], [9.332, 3.009, 10.207], [10.903, 2.853, 4.709], [3.152, 5.326, 1.646], [4.652, 1.53, 7.134], [4.892, 9.056, 1.024], [5.562, 6.044, 5.902], [3.885, 2.397, 0.575], [2.502, 6.486, 10.361], [4.095, 2.277, 4.182], [9.411, 0.57, 9.339], [6.52, 11.255, 8.149], [2.56, 1.006, 9.08], [4.986, 5.009, 10.786], [9.389, 11.082, 0.407], [7.753, 9.385, 9.673], [10.598, 4.596, 8.256], [3.002, 11.335, 11.289], [10.024, 4.46, 2.571], [6.379, 7.406, 10.659], [6.162, 11.234, 11.194], [1.239, 0.785, 3.277], [6.812, 4.459, 9.089], [5.637, 4.325, 3.02], [7.527, 9.119, 1.103], [8.215, 5.782, 4.172], [0.03, 7.063, 9.236], [2.97, 11.077, 5.326], [1.598, 3.575, 3.258], [8.282, 4.727, 6.926], [2.941, 5.067, 5.288], [8.633, 5.961, 9.642], [2.093, 2.543, 6.08], [6.05, 3.198, 5.789], [6.953, 6.951, 2.418], [6.723, 9.872, 3.64], [2.555, 10.211, 7.582], [10.333, 8.447, 11.01], [0.091, 5.196, 5.765], [9.044, 9.337, 4.935], [0.496, 1.252, 10.723], [4.557, 9.584, 9.656], [9.385, 0.582, 3.756], [8.351, 0.057, 6.503], [1.607, 9.242, 10.01], [2.707, 3.589, 9.708], [6.564, 0.859, 4.989], [2.117, 5.742, 7.777], [4.411, 6.798, 8.447], [4.723, 7.58, 3.456], [9.893, 6.962, 6.963], [7.761, 2.431, 7.878], [0.851, 7.954, 6.678], [0.37, 6.054, 0.613], [3.835, 11.104, 2.499], [4.335, 4.44, 7.687], [7.723, 5.074, 0.844], [9.69, 7.357, 2.078], [10.06, 2.022, 1.493]], "Ta": [[8.761, 4.092, 8.624], [10.053, 1.442, 11.002], [5.997, 8.552, 2.502], [1.869, 9.326, 5.849], [6.082, 2.647, 3.791], [8.097, 10.853, 4.647], [6.941, 5.686, 10.574], [1.004, 7.514, 10.902], [1.314, 3.906, 5.055], [2.987, 0.762, 3.791], [8.396, 10.735, 8.399], [9.769, 2.616, 3.264], [9.452, 9.342, 1.037], [0.223, 6.152, 7.578], [1.412, 4.904, 1.8], [6.502, 1.399, 6.9], [3.622, 5.237, 9.42], [3.878, 6.291, 6.702], [2.342, 2.103, 10.845], [6.138, 9.498, 10.742], [8.703, 5.849, 2.371], [2.879, 10.439, 9.477]]}}, "structure_relaxed_by_dft": {"cubic_cell_side_angstrom": 11.237, "positions_angstrom": {"Mg": [[10.225, 8.643, 6.268], [2.81, 9.854, 1.334], [0.41, 7.764, 2.683], [2.841, 6.885, 3.943], [9.332, 7.781, 9.274], [10.819, 10.681, 3.977], [6.404, 4.534, 7.011], [4.047, 3.253, 5.929], [6.177, 5.773, 3.985], [9.602, 5.145, 5.553], [2.692, 0.953, 6.903], [4.696, 0.728, 1.021], [4.518, 4.092, 1.247]], "O": [[9.323, 9.167, 7.862], [10.697, 9.581, 2.417], [5.962, 1.336, 2.316], [1.196, 3.182, 0.446], [1.169, 5.82, 3.339], [1.63, 8.346, 1.183], [1.691, 8.559, 4.003], [3.4, 7.878, 5.793], [0.189, 10.169, 5.722], [8.089, 2.812, 3.538], [9.313, 2.938, 10.068], [10.692, 3.44, 4.694], [2.944, 5.161, 1.455], [4.529, 1.604, 7.018], [4.807, 9.279, 1.243], [5.719, 6.052, 5.862], [3.823, 2.4, 0.493], [2.532, 6.474, 10.253], [4.067, 2.245, 4.087], [9.354, 0.48, 9.215], [6.361, 11.06, 8.039], [2.528, 0.99, 8.881], [4.952, 4.944, 10.688], [9.27, 10.98, 0.447], [7.7, 9.287, 9.756], [10.61, 4.602, 8.259], [3.078, 0.001, 11.071], [10.19, 4.352, 2.344], [6.284, 7.377, 10.895], [6.087, 0.034, 11.037], [0.4, 1.175, 3.567], [6.796, 4.527, 8.99], [5.645, 4.191, 2.893], [7.435, 9.138, 1.29], [8.322, 5.483, 4.116], [11.223, 7.095, 9.224], [2.515, 11.233, 5.098], [1.717, 3.275, 3.106], [8.363, 4.534, 6.852], [3.119, 5.13, 5.167], [8.577, 5.966, 9.64], [2.055, 2.66, 5.756], [6.05, 3.189, 5.634], [7.037, 6.86, 2.515], [6.463, 9.551, 3.927], [2.775, 10.158, 7.383], [10.281, 8.439, 10.99], [0.389, 5.429, 5.766], [9.088, 9.234, 4.759], [0.553, 1.022, 10.606], [4.582, 9.408, 9.629], [9.126, 0.503, 3.693], [8.258, 11.212, 6.447], [1.645, 9.18, 9.844], [2.674, 3.56, 9.542], [6.481, 0.829, 4.949], [2.25, 5.806, 7.725], [4.588, 6.75, 8.42], [4.649, 7.276, 3.334], [9.869, 6.787, 6.805], [7.553, 2.395, 7.868], [0.918, 8.0, 6.792], [0.353, 6.045, 0.618], [3.016, 0.256, 2.384], [4.365, 4.426, 7.547], [7.664, 4.951, 0.852], [9.679, 7.263, 2.128], [9.997, 2.014, 1.417]], "Ta": [[8.747, 4.136, 8.629], [10.012, 1.353, 10.873], [5.935, 8.376, 2.566], [1.862, 9.3, 5.784], [6.107, 2.509, 3.683], [7.92, 10.649, 4.644], [6.832, 5.667, 10.564], [1.059, 7.511, 10.799], [1.381, 4.185, 4.798], [2.395, 1.313, 3.749], [8.231, 10.575, 8.351], [9.906, 2.406, 3.256], [9.393, 9.262, 1.146], [0.279, 6.188, 7.576], [1.219, 4.676, 1.628], [6.37, 1.372, 6.853], [3.602, 5.194, 9.266], [4.041, 6.344, 6.658], [2.34, 2.011, 10.624], [6.091, 9.494, 10.818], [8.765, 5.659, 2.334], [2.966, 10.322, 9.295]]}}, "run_times": ["melt and quench on the learned potential PET-MAD-S 1.6 (with VASP's single points, to correct its pressure), 6 runs (101 to 103 atoms): 6,118 to 8,147 s each on 4 vCPUs (AMD EPYC).", "r²SCAN+rVV10 relaxation in VASP, 6 runs (101 to 103 atoms): 439 to 1,358 s each on 16 vCPUs (AMD EPYC, Intel Xeon).", "r²SCAN response to a field in VASP, 4 runs (101 to 103 atoms): 1,287 to 2,538 s each on 16 vCPUs (AMD EPYC, Intel Xeon).", "r²SCAN+rVV10 force constants in VASP, 4 runs (101 to 103 atoms): 582 to 754 s each on 16 vCPUs (AMD EPYC).", "r²SCAN+rVV10 elastic constants in VASP, 6 runs (101 to 103 atoms): 804 to 1,239 s each on 16 vCPUs (AMD EPYC, Intel Xeon).", "HSE06 levels in VASP, 4 runs (101 to 103 atoms): 125 to 303 s each on 16 vCPUs (AMD EPYC, Intel Xeon).", "r²SCAN optical spectrum in VASP, 4 runs (101 to 103 atoms): 429 to 816 s each on 16 vCPUs (AMD EPYC, Intel Xeon)."]}